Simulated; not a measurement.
{"formula": "SrCe2S4", "space_group": "I-42d", "property": "electric field gradients and quadrupole couplings", "method": {"name": "r²SCAN", "program": "dft", "known_error": "In our tests on 74 crystals, none a known magnet or with a U, 83 quadrupole couplings lay typically 10% from the measured ones, but small ones can be far off, and in four salts with nearly degenerate d orbitals Fe's Mössbauer splittings were mostly 1.6 to 3 times too large."}, "notes": ["The gradients are for atoms at rest. Vzz is the tensor's principal value of largest size. A coupling is the size of eQVzz/h, for the isotope's tabulated quadrupole moment Q (Stone, IAEA, INDC(NDS)-0833, 2021).", "Spin–orbit coupling is left out, which can move the gradients at and beside Ce. In our tests it moved some heavy elements' by next to nothing, and Bi's in Bi₂Se₃ by over half.", "The gradients are those of the magnetic state, whose order, uneven filling of the orbitals or slight distortion can give a site a gradient or an asymmetry that the structure's symmetry forbids. Where it makes a site's atoms differ, the largest is given. An NQR line leaves out the hyperfine field of that order, which would split it.", "The remaining notes are on the crystal's structure and ground state.", "r²SCAN leaves the 4f electron of trivalent Ce at the Fermi level, which can make an insulator a metal. A partly filled 4f shell has several states in r²SCAN, and a calculation can end in one that is up to 0.1 eV per atom above the lowest.", "r²SCAN can choose the wrong magnetic order, or give one to a crystal that really has none."], "caution": "Some of these results are doubtful; see the notes after them.", "values": {"sites": {"Sr": {"Vzz_1e21_V_per_m2": 2.83, "asymmetry": 0.0, "isotope": "87Sr", "quadrupole_coupling_size_MHz": 20.8, "highest_NQR_line_MHz": 3.47}, "Ce": {"Vzz_1e21_V_per_m2": null}, "S": {"Vzz_1e21_V_per_m2": 1.43, "asymmetry": 0.97, "isotope": "33S", "quadrupole_coupling_size_MHz": 2.39, "highest_NQR_line_MHz": 1.37}}}, "structure": {"cell": {"a": 8.765, "c": 8.717}, "sites": [["Sr", "4a", 0, 0, 0], ["Ce", "8d", 0.3727, 0.25, 0.125], ["S", "16e", 0.0739, 0.1746, 0.3092]], "relaxed_in": "r²SCAN", "starting_structure": "a calculated one from the Materials Project"}, "ground_state": {"method": "r²SCAN", "program": "dft", "energy_above_hull_meV_per_atom": 0, "magnetic_order": "antiferromagnetic", "kind_of_order_is_decided_in_this_method": false}, "notes_on_the_results": {"notes": ["In 10²¹ V/m², Vzz comes out as +8.47 (asymmetry 0.56) at Ce. That isn't given as a value, since the f shell may be partly filled, and this calculation can't be relied on for which of its orbitals are filled.", "By Löwdin's projections, S's p orbital along the axis of Vzz holds 1.56 electrons, and the two across it 1.59 each on average. These counts move charge from anions to cations, so they compare only between sites with like neighbours, and to about 0.03 electron. In our tests an imbalance of under 0.2 electron followed the gradient poorly.", "Where the asymmetry is near 1, Vzz's sign and axis say little.", "The remaining notes are on the crystal's structure and ground state.", "The magnetic order is undecided, since the states that were compared may fill their orbitals differently.", "Beside the open 4f shell of trivalent Ce, the gap in r²SCAN usually opens at the 4f levels, and one of this size was typically a third of HSE06's in our tests."]}, "run_times": {"this_property": ["r²SCAN single point with electric field gradients (28 atoms, 96 k-points, spin-polarised): 9.4 min on 16 vCPUs (Intel Xeon).", "r²SCAN single point (28 atoms, 96 k-points, spin-polarised): 18 min on 16 vCPUs (Intel Xeon).", "Together these used 7.3 vCPU-hours."]}}